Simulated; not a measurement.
{"material": "amorphous Si₆₁B₃₉ oxide", "family": "silicate glasses and oxynitrides", "design": {"base": "Si", "second": "B", "second_percent": 39, "third": null, "third_percent": 0, "fourth": null, "fourth_percent": 0, "nitrogen": 0}, "nominal_atomic_percent": {"B": 13.9, "O": 64.35, "Si": 21.75}, "method": "One cell of this glass, which learned potentials quenched from the melt and DFT then relaxed. One cell's values scatter about the glass's. Springs kept the hot anions from pairing. So fast a quench leaves more disorder than a real glass has, and the composition may really crystallise or unmix. VASP then calculated the cells in r²SCAN+rVV10 at one k-point, without spin. A cell counts as relaxed if no force is over 0.15 eV/Å. A learned potential proposes how the ions follow a strain or a field, and directions in which it slides are pinned. That can leave one cell's modulus a fifth too high. The moduli are Voigt's averages, an upper bound. Neighbours are counted within 1.32 times the cation's usual distance to its three nearest anions, and their means are over the cations. The mean bond length averages each kind of bond's median. The formation energy is from the elements' crystals and molecules, whose runs had their own cutoff and k-meshes, with no correction. The electrons' responses are plain r²SCAN's. The spectrum is of independent electrons on a finer mesh, with the empty bands raised by HSE06's shift. Tauc's line is fitted where α is 30,000 to 200,000 per cm, and no gap is given where it ends well below the cells' lowest transitions. The index is at 633 nm, from ε∞ in a finite field, with that spectrum's dispersion.", "check_against_measurements": {"summary": "Against measurements on dense films and bulk glasses of oxides and oxynitrides, this method's mean error, and its root-mean-square error in a change, were: density 1% low and 5% (45 cases); Young's modulus 18% low and 21% (29 cases); index 1% high and 3% (34 cases); dielectric constant κ 3% low and 37% (76 cases); Tauc gap 13% low and 23% (31 cases, and 1 with no value). Over amorphous materials of all sorts, they were 1% high and 2% for 50 bond lengths, and 1% high and 13% for 53 coordination numbers. No formation energy or thermal conductivity was compared.", "properties": {"density": {"bar": "met", "least_change_taken_as_resolved": "12%"}, "Young's modulus": {"bar": "missed, with an error in a change of 21% (23% among films), against a bar of 11% and 64% for predicting no change", "least_change_taken_as_resolved": "26%"}, "refractive index": {"bar": "missed, with an error in a change of 4.1% among films, against a bar of 3.5% and 19% for predicting no change", "least_change_taken_as_resolved": "7%"}, "dielectric constant κ": {"bar": "missed, with an error in a change of 37% (45% among films), against a bar of 15% and 90% for predicting no change", "least_change_taken_as_resolved": "57%"}, "Tauc gap": {"bar": "missed, with an error in a change of 23%, against a bar of 9% and 39% for predicting no change", "least_change_taken_as_resolved": "26%"}, "mean bond length": {"bar": "missed, with an error in a change of 2.7% among films, against a bar of 2% and 22% for predicting no change", "least_change_taken_as_resolved": "4%"}, "mean coordination number": {"bar": "missed, with an error in a change of 13% (15% among films), against a bar of 10% and 69% for predicting no change", "least_change_taken_as_resolved": "17%"}}}, "atoms_in_the_cell": {"B": 14, "O": 65, "Si": 22}, "density_g_per_cm3": 2.096, "youngs_modulus_gpa": 48.211, "mean_coordination": 3.611, "mean_bond_length_angstrom": 1.536, "formation_energy_ev_per_atom": -2.826, "static_dielectric_constant": 3.694, "refractive_index": 1.464, "tauc_gap_ev": 8.237, "bulk_modulus_gpa": 30.753, "shear_modulus_gpa": 19.46, "electronic_dielectric_constant": 2.121, "hse06_gap_between_levels_at_gamma_ev": 7.448, "failures": [], "structure_from_the_learned_potential": {"cubic_cell_side_angstrom": 11.256, "positions_angstrom": {"B": [[7.946, 7.516, 7.961], [8.509, 4.498, 2.217], [6.112, 1.72, 5.322], [3.449, 10.478, 6.817], [8.055, 2.367, 3.552], [6.09, 9.293, 1.42], [2.059, 2.297, 7.473], [1.886, 8.905, 3.024], [7.515, 7.501, 0.951], [1.188, 5.097, 1.387], [2.23, 5.171, 3.582], [11.129, 4.749, 4.48], [0.578, 9.59, 10.196], [3.078, 7.944, 7.146]], "O": [[0.837, 10.931, 10.132], [5.726, 0.331, 9.988], [6.869, 10.103, 0.614], [0.68, 8.396, 3.394], [3.104, 0.125, 5.853], [1.122, 8.812, 11.164], [2.746, 6.926, 6.295], [6.103, 0.431, 5.798], [10.67, 1.092, 5.68], [5.106, 6.968, 5.272], [3.512, 7.642, 8.396], [2.242, 4.894, 2.251], [3.348, 2.64, 7.734], [2.541, 8.251, 2.025], [7.203, 6.354, 0.287], [3.902, 9.62, 10.133], [10.415, 10.56, 3.153], [2.969, 9.213, 6.659], [4.214, 10.889, 7.869], [8.533, 10.857, 5.296], [11.047, 3.374, 4.48], [3.243, 7.24, 10.967], [4.927, 9.832, 1.897], [6.596, 10.96, 3.393], [3.404, 5.312, 4.236], [10.972, 9.028, 9.291], [3.233, 0.825, 10.042], [10.058, 2.627, 10.78], [5.466, 1.144, 1.37], [7.133, 2.141, 4.524], [8.29, 3.69, 3.29], [4.326, 4.84, 6.659], [8.625, 8.259, 0.63], [5.517, 2.855, 10.621], [1.561, 1.297, 4.141], [4.078, 0.645, 3.465], [5.087, 2.563, 5.622], [5.659, 7.778, 9.953], [10.998, 1.51, 1.73], [1.039, 6.31, 0.788], [8.587, 9.964, 9.831], [1.333, 1.558, 8.366], [1.319, 2.164, 10.971], [8.783, 5.83, 2.46], [8.428, 4.028, 0.955], [9.476, 8.062, 3.774], [7.679, 1.61, 0.031], [1.464, 2.728, 6.327], [2.357, 10.025, 3.63], [10.038, 5.538, 4.729], [7.981, 6.859, 9.15], [10.817, 9.664, 5.495], [7.857, 3.635, 9.666], [7.61, 6.615, 4.703], [8.906, 8.443, 7.669], [0.292, 4.09, 1.159], [9.836, 10.834, 7.648], [6.915, 7.261, 7.118], [6.507, 8.039, 1.744], [5.799, 5.247, 9.563], [6.593, 9.094, 5.243], [9.38, 10.868, 0.885], [8.708, 1.353, 2.905], [5.874, 3.16, 7.988], [1.051, 5.38, 4.247]], "Si": [[0.554, 2.103, 5.146], [8.51, 2.978, 10.993], [9.848, 0.458, 2.181], [6.987, 10.621, 4.935], [6.581, 7.509, 5.551], [4.076, 8.049, 9.85], [9.966, 10.944, 6.041], [9.593, 9.568, 8.626], [5.246, 0.044, 2.531], [6.243, 3.705, 9.448], [8.406, 9.813, 0.171], [4.304, 11.035, 9.476], [2.746, 0.192, 4.269], [10.64, 9.168, 3.957], [1.658, 1.042, 9.875], [3.881, 5.983, 5.622], [0.041, 2.605, 0.571], [1.972, 7.639, 0.631], [6.069, 1.417, 11.155], [9.014, 6.511, 3.933], [4.623, 3.296, 6.977], [6.665, 6.513, 10.03]]}}, "structure_relaxed_by_dft": {"cubic_cell_side_angstrom": 11.275, "positions_angstrom": {"B": [[7.95, 7.554, 7.992], [8.488, 4.523, 2.194], [6.121, 1.734, 5.324], [3.424, 10.509, 6.843], [8.07, 2.376, 3.551], [6.134, 9.263, 1.468], [2.06, 2.299, 7.478], [1.889, 8.919, 3.027], [7.581, 7.49, 1.004], [1.192, 5.103, 1.378], [2.245, 5.188, 3.571], [11.148, 4.736, 4.457], [0.582, 9.617, 10.217], [3.069, 7.968, 7.17]], "O": [[0.849, 10.958, 10.17], [5.746, 0.324, 9.992], [6.876, 10.058, 0.606], [0.689, 8.404, 3.42], [3.097, 0.117, 5.851], [1.102, 8.831, 11.194], [2.759, 6.967, 6.287], [6.125, 0.444, 5.804], [10.712, 1.068, 5.673], [5.125, 6.998, 5.288], [3.553, 7.639, 8.398], [2.251, 4.917, 2.238], [3.348, 2.659, 7.73], [2.532, 8.267, 2.016], [7.216, 6.377, 0.306], [3.903, 9.64, 10.123], [10.452, 10.573, 3.161], [2.897, 9.254, 6.744], [4.221, 10.932, 7.869], [8.553, 10.891, 5.305], [11.056, 3.36, 4.478], [3.222, 7.265, 10.968], [4.965, 9.8, 1.943], [6.623, 10.995, 3.396], [3.416, 5.366, 4.224], [11.007, 9.064, 9.292], [3.246, 0.826, 10.054], [10.067, 2.62, 10.816], [5.456, 1.095, 1.349], [7.131, 2.168, 4.513], [8.299, 3.695, 3.256], [4.32, 4.86, 6.647], [8.679, 8.26, 0.654], [5.523, 2.846, 10.632], [1.572, 1.302, 4.129], [4.095, 0.622, 3.47], [5.088, 2.567, 5.634], [5.658, 7.79, 10.002], [11.018, 1.502, 1.729], [1.03, 6.32, 0.781], [8.625, 9.978, 9.865], [1.35, 1.548, 8.378], [1.318, 2.168, 10.984], [8.729, 5.867, 2.452], [8.429, 4.062, 0.926], [9.491, 8.078, 3.76], [7.68, 1.618, 0.061], [1.458, 2.717, 6.328], [2.358, 10.043, 3.63], [10.055, 5.537, 4.67], [7.976, 6.894, 9.182], [10.817, 9.661, 5.51], [7.863, 3.606, 9.672], [7.647, 6.64, 4.753], [8.924, 8.465, 7.697], [0.298, 4.088, 1.162], [9.849, 10.861, 7.662], [6.914, 7.316, 7.146], [6.598, 8.034, 1.837], [5.826, 5.254, 9.61], [6.614, 9.123, 5.243], [9.368, 10.887, 0.911], [8.743, 1.352, 2.936], [5.867, 3.192, 7.999], [1.063, 5.348, 4.242]], "Si": [[0.559, 2.097, 5.139], [8.518, 2.979, 11.013], [9.868, 0.454, 2.196], [7.009, 10.651, 4.94], [6.599, 7.542, 5.572], [4.079, 8.064, 9.861], [9.985, 10.958, 6.053], [9.618, 9.593, 8.644], [5.26, 0.017, 2.535], [6.248, 3.71, 9.465], [8.429, 9.809, 0.184], [4.317, 11.057, 9.478], [2.751, 0.189, 4.266], [10.66, 9.176, 3.964], [1.668, 1.044, 9.892], [3.892, 6.018, 5.618], [0.043, 2.604, 0.575], [1.957, 7.655, 0.623], [6.074, 1.406, 11.169], [9.018, 6.531, 3.927], [4.622, 3.318, 6.977], [6.674, 6.534, 10.076]]}}, "run_times": ["melt and quench on the learned potential PET-MAD-S 1.6 (with VASP's single points, to correct its pressure), 6 runs (101 atoms): 6,829 to 8,253 s each on 4 vCPUs (AMD EPYC).", "r²SCAN+rVV10 relaxation in VASP, 6 runs (101 atoms): 195 to 372 s each on 16 vCPUs (AMD EPYC, Intel Xeon).", "r²SCAN response to a field in VASP, 4 runs (101 atoms): 624 to 1,955 s each on 16 vCPUs (AMD EPYC, Intel Xeon).", "r²SCAN response to a field in VASP (again, by damped steps, as the Born charges had missed their sum rule), 3 runs (101 atoms): 1,307 to 2,708 s each on 16 vCPUs (AMD EPYC).", "r²SCAN+rVV10 force constants in VASP, 4 runs (101 atoms): 436 to 773 s each on 16 vCPUs (AMD EPYC, Intel Xeon).", "r²SCAN+rVV10 elastic constants in VASP, 6 runs (101 atoms): 691 to 1,193 s each on 16 vCPUs (AMD EPYC).", "HSE06 levels in VASP, 4 runs (101 atoms): 136 to 221 s each on 16 vCPUs (AMD EPYC).", "r²SCAN optical spectrum in VASP, 4 runs (101 atoms): 351 to 750 s each on 16 vCPUs (AMD EPYC, Intel Xeon)."]}